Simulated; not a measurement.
{"formula": "Li5ReO6", "space_group": "C2/m", "property": "point defect", "of": {"defect": "Tb on Li's site", "site": ["Li", "4g", 0, 0.3233, 0]}, "method": {"name": "r²SCAN supercell at one k-point, searched from several starting structures in PBEsol, corrected for its size, and set against HSE06's band edges, with the 4f electrons of Tb held in the core, as many as Tb³⁺ has", "program": "VASP 6.6.1, with our DFT code for the band edges and the permittivity, and pydefect 0.10.1 for the correction", "known_error": "This sort of defect wasn't checked systematically, but donors' levels deeper than 0.1 eV were 0.4 eV from measured ones on average, and anion vacancies' 0.6 eV; any level at which the 4f shell of Tb gains or loses an electron is missing, and so is any charge that needs one; formation energies were 0.5 eV off for Schottky and Frenkel pairs, nearly all in halides, and a like calculation of neutral oxygen vacancies was 0.8 eV off."}, "notes": ["Charges from +2 to 0 were calculated, in a supercell of 96 atoms whose images lie 10.0 Å apart. There, at one mean-value k-point, away from Γ, VASP relaxed twelve defect structures with PBEsol, and then, with r²SCAN, the best at each charge that the defect held. A relaxation stops, often at its first step in the second functional, once it is predicted to gain under 4 meV more in the first or 8 meV in the second, and that gain is counted. One that runs out of steps may have up to 50 meV left. The size correction (after Kumagai and Oba) uses a static permittivity of 18 to 25 by axis. Of three sites it is on the one that is lowest at a charge of +2, by 0.24 and 0.70 eV in PBEsol. Its other charges were started only there, and on another site its levels may differ.", "The competing phases have Tb only as trivalent, so a real phase with another valence could raise the defect's least cost.", "The 4f electrons of Tb are held in the core, so any band edge, level or trapping that they would bring is left out.", "The remaining notes are on the crystal's structure and ground state.", "The gap in r²SCAN is typically 20 to 30% too narrow, by our tests."], "caution": "Some of these results are doubtful; see the notes after them.", "values": {"host_band_gap_eV": 3.6, "stable_charges": [2, 1, 0], "further_charges_may_be_stable": true, "transition_levels": [{"charges": "+2/+1", "above_valence_band_eV": 2.49, "below_conduction_band_eV": 1.11, "kind": "electron localised at the defect"}, {"charges": "+1/0", "above_valence_band_eV": null, "below_conduction_band_eV": null}], "formation_energy_with_fermi_level_at_valence_band_top_eV": {"+2": -4.95, "+1": -2.46, "0": null}, "formation_energy_with_fermi_level_in_mid_gap_eV": -1.35, "growth_for_these_energies": {"favours_the_defect": "most", "chemical_potentials_from_elements_at_0_K_eV": {"Tb": -5.06, "Li": -1.45}, "in_equilibrium_with": ["elemental Re", "solid Tb₂O₃ from the Materials Project", "solid LiTbO₂ from the Materials Project"]}, "unpaired_electrons_outside_4f_shells": {"+2": 0, "+1": 1}, "capture_of_a_carrier": {"charge_before": 1, "captures": "hole", "zero_phonon_line_eV": 2.49, "relaxation_energy_eV": 0.93, "mean_phonon_energy_meV": 77, "huang_rhys_factor": 12.0, "classical_barrier_to_nonradiative_capture_eV": 0.66, "emission_peak_if_radiative_eV": 1.56, "emission_width_at_300_K_eV": 0.66}}, "structure": {"cell": {"a": 5.029, "b": 8.676, "c": 4.997, "beta": 110.03}, "sites": [["Li", "2a", 0, 0, 0], ["Li", "4g", 0, 0.3233, 0], ["Li", "4h", 0, 0.1663, 0.5], ["Re", "2d", 0, 0.5, 0.5], ["O", "4i", 0.2717, 0, 0.7266], ["O", "8j", 0.2304, 0.3468, 0.734]], "relaxed_in": "r²SCAN", "starting_structure": "a measured one from the Crystallography Open Database"}, "ground_state": {"method": "r²SCAN", "program": "our DFT code", "energy_above_hull_meV_per_atom": 0, "magnetic_order": "none"}, "notes_on_the_results": {"notes": ["Aligned by the mean electrostatic potential, HSE06's valence-band top lies 0.75 eV below r²SCAN's, and its conduction-band bottom 0.28 eV above r²SCAN's, whose gap is 2.57 eV with the supercell's settings. These values leave out spin–orbit coupling, which narrows the ground state's gap by 0.08 eV. Unless it is said below, a deep level stays put while those edges move, so its depth changes by that edge's shift.", "At the level (+2/+1) the electron is localised on a single Re (one with 6 O neighbours). Its energy is taken from the orbital that it fills, in the distorted cell with that orbital empty, since r²SCAN would spread it out, and moves with the conduction-band bottom from r²SCAN to HSE06. The level (+1/0) isn't given: a further electron may well be held like the one before it, but this method can't show how deeply. It isn't known whether the defect can turn negative.", "At a charge of +2, it has 6 O at 2.16 to 2.21 Å, where Li had 6 O at 2.05 to 2.13 Å. At a charge of +1 the defect has the localised electron. 58% of its orbital is on one Re, with 34% in all on four O nearby. The Re's 6 bonds to O, of 1.83 to 1.97 Å, lengthen by between 0.00 and 0.08 Å.", "At a charge of +1 the defect can capture a hole from the valence-band top, which frees 2.49 eV. The atoms then move, by 1.3 amu^½ Å in mass-weighted distance, and give 0.93 eV to phonons, so the emission peaks at 1.56 eV. Of that relaxation, 0.40 eV is the correction for the cell's size, mostly for the ions' polarisation beyond it. The motion and its forces are only those within the cell. By the forces that set off that motion, the phonons' mean energy is 77 meV, and so the Huang–Rhys factor is 12. That makes the band 0.63 eV wide at half its height in the cold, and 0.66 eV at 300 K. The two states' parabolas cross 0.66 eV up, which is the classical barrier to capture without light. Any error in HSE06's gap passes into these energies. Stiff modes rule the phonons' mean energy, so the Huang–Rhys factor is a lower bound. This isn't the light of a transition within Tb's own d or f shells, which wasn't calculated. The hole is taken from its band's edge, though by this method it first traps itself in this crystal, by 0.87 eV, which would lower the zero-phonon line by as much. In our tests in GaN, this method's emission peaks were 0.15 to 0.9 eV too low.", "These further numbers aren't settled. A state at a charge of 0 isn't counted, since this method can't put a further, loosely held electron on the same footing as the trapped first one. If it is counted, then by r²SCAN's own states, at +2, +1 and 0, without the trapped one, (+1/0) lies 0.12 eV inside the conduction band. A carrier in a wide orbital is counted from its band edge there, and moves with it from r²SCAN to HSE06. The energy of so spread an electron depends on the cell. At its one k-point, the perfect crystal's lowest empty level lies 0.09 eV above the conduction-band bottom.", "By this method an electron also traps itself in the perfect crystal, by 0.51 eV, so no more than the rest of its depth binds it to the defect.", "These numbers aren't settled, and are only for information. With the Fermi level at the valence-band top, the formation energy came out at 1.08 eV or less at a charge of 0. A bound isn't a run's energy, but that of the next charge with a weakly bound carrier added.", "O₂ is taken as no richer than at 1000 K and 1 bar, and all else is at 0 K. With the Fermi level less than 2.48 eV above the valence-band top its energy is below zero, so it would form until it had pushed the Fermi level back.", "Only the nearest neighbours are listed, so longer bonds may be left out. HSE06 often makes so wide a gap too narrow, by a few tenths of an eV or, in the widest, by over 2 eV, so levels may lie further from one edge or both than is given, and one just inside the true gap may be missed. The edges' error also passes into the formation energies of charged states, and of those with a shallow or localised carrier."]}, "run_times": {"this_property": ["Our DFT code, r²SCAN single point (12 atoms, 100 k-points): 5 s on 4 vCPUs (AMD EPYC).", "Our DFT code, HSE06 single point with band energies (12 atoms, 100 k-points, bands at 6 k-points): 57 s on 16 vCPUs (Intel Xeon).", "Our DFT code, r²SCAN single point with band energies (12 atoms, 6×6×6 k-mesh, bands at 4 k-points): 5 s on 4 vCPUs (AMD EPYC).", "Our DFT code, r²SCAN DFPT Γ-point phonons, permittivity and Born charges with their ground state (12 atoms, 135 k-points, further k-points of its own for the field's response): 17 s on 16 vCPUs (AMD EPYC).", "pydefect, finite-size charge corrections, 13 runs: 2 to 4 s each on 4 vCPUs, summing to 37 s.", "Its runs, timed or not, include those on the perfect crystal, and any on an element, but not those behind its hull of competing phases."]}}